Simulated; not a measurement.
{"material": "amorphous Si₅Te₅₀S₄₅", "nominal_atomic_percent": {"S": 45.0, "Si": 5.0, "Te": 50.0}, "how_its_cells_were_made": "A learned potential (a NEP) cooled 6 melts of about 100 atoms (starting temperature 1200 K) at 0.7 K/ps, under 0.3 GPa, and another, PET-MAD, annealed them. VASP, in r²SCAN+rVV10 without spin, then relaxed each glass's atoms and volume at 0 K. The melts were cooled under a load, which was chosen to bring six trial glasses near their measured densities. So fast a quench leaves more disorder than a real glass has, and the composition may really crystallise or unmix.", "cell": "Number 3 of 6. One cell's values scatter about the glass's.", "atoms_in_the_cell": {"S": 45, "Si": 5, "Te": 50}, "structure": {"method": "A learned potential's quench, last relaxed in r²SCAN+rVV10 by our DFT code.", "cubic_cell_side_angstrom": 14.583, "positions_angstrom": {"S": [[6.13, 13.0, 0.1], [6.79, 12.88, 3.39], [3.43, 12.82, 1.87], [13.67, 7.77, 2.66], [9.2, 1.03, 12.6], [6.19, 3.05, 8.22], [3.26, 14.1, 12.99], [5.63, 3.69, 6.41], [11.61, 11.63, 5.89], [8.34, 10.77, 6.11], [1.68, 9.6, 3.9], [12.54, 8.13, 9.06], [4.19, 2.87, 14.47], [10.35, 8.12, 3.84], [0.27, 1.08, 7.58], [12.52, 5.22, 5.71], [5.18, 9.97, 2.02], [6.95, 3.89, 1.15], [13.69, 12.9, 1.61], [13.6, 3.83, 0.01], [7.8, 2.36, 4.13], [4.46, 1.34, 1.26], [3.7, 0.55, 7.32], [0.05, 3.63, 11.22], [0.83, 9.69, 0.54], [10.72, 9.85, 11.02], [3.79, 8.8, 6.98], [10.77, 9.28, 2.26], [2.53, 6.29, 10.52], [5.14, 5.2, 3.15], [11.8, 2.97, 8.07], [10.11, 11.3, 14.33], [2.39, 6.79, 1.9], [12.45, 13.01, 12.09], [1.89, 0.4, 4.4], [1.61, 1.93, 3.07], [6.76, 3.33, 11.43], [14.05, 9.21, 12.1], [11.59, 6.71, 12.15], [13.22, 3.55, 6.72], [2.21, 3.4, 5.81], [14.12, 6.78, 8.66], [13.31, 4.04, 2.07], [11.85, 13.44, 2.35], [2.19, 3.25, 14.35]], "Si": [[1.04, 8.39, 2.28], [1.99, 1.36, 6.37], [5.44, 12.08, 1.94], [4.2, 14.02, 0.24], [12.32, 8.42, 11.21]], "Te": [[6.99, 9.43, 8.94], [8.94, 2.87, 1.9], [9.04, 5.28, 9.45], [8.58, 10.07, 1.27], [3.64, 6.72, 4.16], [11.92, 11.78, 10.13], [5.4, 13.87, 5.16], [1.51, 10.53, 9.74], [7.83, 6.61, 5.77], [0.6, 12.4, 5.89], [4.16, 9.09, 9.35], [5.42, 6.61, 13.78], [0.65, 5.8, 11.96], [6.7, 8.9, 3.69], [2.32, 4.47, 8.01], [5.95, 13.99, 10.87], [7.22, 7.84, 12.1], [12.59, 13.84, 6.5], [8.49, 13.1, 10.29], [9.38, 7.53, 7.85], [10.25, 13.56, 0.54], [9.95, 5.71, 3.0], [2.68, 12.95, 8.69], [3.22, 8.46, 14.0], [10.68, 6.4, 0.27], [4.09, 10.46, 12.28], [7.06, 6.43, 2.03], [9.43, 2.76, 5.81], [9.72, 0.2, 6.9], [5.22, 6.09, 6.84], [0.31, 12.83, 12.56], [4.45, 4.88, 11.34], [0.6, 14.43, 9.88], [0.1, 10.12, 7.33], [6.77, 10.39, 13.0], [12.01, 2.2, 13.87], [14.49, 0.13, 0.06], [1.57, 1.93, 12.33], [9.83, 4.05, 13.69], [13.73, 1.89, 2.98], [9.66, 0.91, 9.68], [6.49, 11.89, 7.44], [11.59, 4.53, 10.0], [13.9, 10.34, 4.27], [14.26, 6.84, 6.27], [9.65, 11.94, 4.52], [13.54, 8.22, 14.43], [4.27, 11.21, 5.93], [6.89, 1.42, 12.79], [4.03, 2.74, 9.5]]}}, "density": {"method": "The volume that VASP's r²SCAN+rVV10 gave after the learned potential's quench.", "known_error": "It was about 4% under the measured density in 32 chalcogenide glasses and films.", "g_per_cm3": 4.26}, "thermal_conductivity": {"method": "Calculated by the harmonic theory of Allen and Feldman, in r²SCAN+rVV10 without spin, by our plane-wave PAW DFT code. That relaxed the cell's atoms again at its volume, to 0.003 eV/Å, and found its force constants by perturbation theory, at 300 eV and Γ. They were interpolated to 4×4×4 wavevectors. The long-ranged forces of the Born charges are left out in this cell, where the filled and empty levels at that k-point, which may be a defect's, lie within 0.5 eV, and the levels there are smeared by 0.05 eV. A mode's diffusivity sums its couplings to the others by the heat flux, and we gave that sum's delta function a Gaussian's standard deviation of 0.39 meV, which is four spacings of the lower half of the modes. The modes have Bose–Einstein statistics, and the structure is frozen at every temperature. Anharmonicity, the long free paths of sound waves, any electrons' heat and a film's interfaces are left out.", "known_error": "It usually reads low, and it failed its check on changes. For about 35 chalcogenide glasses and films at room temperature, it gave a median of about 0.75 of the measured value, and 0.6 to 1.15 for eight in ten. Most bulk selenides read about 0.7, as did Ge₂Sb₂Te₅, the best-measured film, while one laboratory's films and two Te-rich glasses mostly read high. It followed the changes among bulk Ge–Ga–Se glasses, but among like tellurides it did worse than assuming none. Other temperatures are unchecked, and many such glasses soften or crystallise below 600 K.", "at_300_k_w_per_m_k": 0.138, "along_x_y_and_z_at_300_k_w_per_m_k": [0.129, 0.123, 0.161], "by_temperature_w_per_m_k": {"100 K": 0.127, "150 K": 0.133, "200 K": 0.136, "250 K": 0.137, "300 K": 0.138, "400 K": 0.138, "500 K": 0.139, "600 K": 0.139}}, "run_times": ["r²SCAN+rVV10 relaxation, perturbation theory and Allen–Feldman sums in our DFT code (100 atoms): 753 s on 16 vCPUs (AMD EPYC)."]}